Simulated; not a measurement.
{"formula": "Cs2HgBr2F2", "space_group": "I4/mmm", "property": "spin–orbit splittings at the band edges", "method": {"name": "r²SCAN with spin–orbit coupling", "program": "dft", "known_error": "In our tests on 11 semiconductors with no atom heavier than tellurium, r²SCAN's split-off energies were typically 5% under the measured ones (in Carrier and Wei, arXiv:cond-mat/0403409), while its gaps are usually too narrow, and its spin splittings have had only one test against measurement (Sakano et al., arXiv:1205.3005)."}, "notes": ["The bands, and so the gap, were made self-consistent with spin–orbit coupling, with no atom moved.", "The crystal has an inversion, which with time reversal keeps every level twofold, so no band's spins are split.", "Coordinates of k are in the reciprocal axes of the conventional cell.", "The remaining notes are on the crystal's structure and ground state.", "The gap of a halide in r²SCAN+rVV10 is typically 25 to 35% too narrow, by our tests."], "values": {"r²SCAN_gap_without_the_coupling_eV": 2.52, "r²SCAN_gap_with_the_coupling_eV": 2.47, "valence_top_at": "zone-boundary point k = (0.5, 0.5, 0.5)", "conduction_bottom_at": "Γ", "valence_spin_splitting_meV": 0, "valence_spin_splitting_coefficient_α_eV_Å": 0, "conduction_spin_splitting_meV": 0, "conduction_spin_splitting_coefficient_α_eV_Å": 0}, "structure": {"cell": {"a": 4.959, "c": 16.231}, "sites": [["Cs", "4e", 0, 0, 0.385], ["Hg", "2a", 0, 0, 0], ["Br", "4e", 0, 0, 0.1606], ["F", "4c", 0, 0.5, 0]], "relaxed_in": "r²SCAN+rVV10", "starting_structure": "a calculated one, made by putting other elements into a structure from the Materials Project or the Crystallography Open Database and relaxing it with the learned potential PET-OMat"}, "ground_state": {"method": "r²SCAN+rVV10", "program": "dft", "energy_above_hull_meV_per_atom": 0, "magnetic_order": "none"}, "notes_on_the_results": {"notes": ["Without the coupling, neither edge is a threefold level that lies clear of the other bands, so no split-off energy is given."]}, "run_times": {"this_property": ["r²SCAN single point, 2 runs (7 atoms): 4 s (75 k-points) and 14 s (243 k-points) on 4 vCPUs (Intel Xeon).", "r²SCAN single point with band energies, 2 runs (7 atoms, 75 k-points): 10 s (bands at 7 k-points) and 13 s (bands at 39 k-points) on 4 vCPUs (Intel Xeon).", "r²SCAN+SOC single point with band energies (7 atoms, 75 k-points, with a search for the band edges over many further k-points): 9 s on 16 vCPUs (Intel Xeon).", "Together these used 5.1 vCPU-minutes."]}}